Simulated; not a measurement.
{"series": "H₂O splitting across the bonds of amorphous HfSiO₄", "what_changes": "the bond", "about": "These values are gathered from the members' own records, and the series may have further members that aren't given here. A pair of members is compared in the methods that have both. The methods disagree on it if two put it in opposite orders, each by more than any stated margin, and it's otherwise too close to tell if one is within that margin. Signs are counted likewise. A percentage is null where the mean size is within the margin. Agreement between methods doesn't show that they're right.", "quantities": [{"quantity": "the lowest top over the free gas, in eV", "methods_and_checks": ["Plane-wave PAW DFT in VASP 6.6.1, at Γ, in periodic amorphous cells with no surface, which a learned potential quenched or annealed and DFT relaxed. The learned potential PET-MAD searched the bonds, and r²SCAN+rVV10 repeated a few. The other methods are single points at its structures. A molecule H–Y splits across a bond M–X, to give M–Y and X–H. It reacts, with no second one to help it, and energies have no zero-point term. A top is a path's highest saddle, and its barrier counts from the lowest minimum found before it, inside the film. A lowest value is among the few bonds that DFT repeated, and a typical one is a mean over about three near the potential's median. Energies over the free gas include the strain of making room in a cell of fixed volume, which a surface would spare, and which can outweigh the bonds' own energies in a dense film or for a large molecule. At a metal, Y usually ends among several cations, of which M is only one and needn't be the nearest, so a film's different bonds can give much the same products. In a silicate X may have no second Si, so that the reaction there cuts no bridge between two Si. These reactions missed our thin check against measurements: the lowest energies of reaction were about 1.1 eV (530%) too low, the measured ones lay between our lowest and typical ones, and one of three orders was wrong. In small molecules all four functionals put such tops about 0.2 eV (15%) under CCSD(T)'s, so their agreement doesn't bound the error. A typical value is also unsure by about 0.2 eV (11 to 27%), from the choice of bonds. In films with a metal, a harder search moved values by up to 0.4 eV (about half their size), and a large molecule's typical ones by far more."], "members": [{"member": "Hf–O", "note": "Of the 6 bonds studied, the molecule splits at another bond first at 1. M and X stay bonded.", "r²SCAN+rVV10": -0.79, "r²SCAN": -0.57, "rev-vdW-DF2": -0.64, "PBE0-D3(BJ)": -0.65}, {"member": "Si–O", "note": "M and X stay bonded.", "r²SCAN+rVV10": -0.43, "r²SCAN": -0.19, "rev-vdW-DF2": -0.18, "PBE0-D3(BJ)": -0.33}], "agreement": {"margin": 0.1, "all methods": {"on_each_member's_sign": {"agree": 2, "disagree": 0}, "on_each_pair's_order": {"agree": 1, "disagree": 0}}, "r²SCAN against r²SCAN+rVV10": {"on_each_member's_sign": {"agree": 2, "disagree": 0}, "on_each_pair's_order": {"agree": 1, "disagree": 0}, "mean_difference": 0.23, "mean_absolute_difference_as_percent_of_the_mean_size": 37.7, "mean_absolute_difference_in_changes_between_members_as_percent_of_their_mean_size": 5.6}, "rev-vdW-DF2 against r²SCAN+rVV10": {"on_each_member's_sign": {"agree": 2, "disagree": 0}, "on_each_pair's_order": {"agree": 1, "disagree": 0}, "mean_difference": 0.2, "mean_absolute_difference_as_percent_of_the_mean_size": 32.8, "mean_absolute_difference_in_changes_between_members_as_percent_of_their_mean_size": 27.8}, "PBE0-D3(BJ) against r²SCAN+rVV10": {"on_each_member's_sign": {"agree": 2, "disagree": 0}, "on_each_pair's_order": {"agree": 1, "disagree": 0}, "mean_difference": 0.12, "mean_absolute_difference_as_percent_of_the_mean_size": 19.7, "mean_absolute_difference_in_changes_between_members_as_percent_of_their_mean_size": 11.1}}}, {"quantity": "the barrier at the bond with the lowest top, in eV", "methods_and_checks": ["Plane-wave PAW DFT in VASP 6.6.1, at Γ, in periodic amorphous cells with no surface, which a learned potential quenched or annealed and DFT relaxed. The learned potential PET-MAD searched the bonds, and r²SCAN+rVV10 repeated a few. The other methods are single points at its structures. A molecule H–Y splits across a bond M–X, to give M–Y and X–H. It reacts, with no second one to help it, and energies have no zero-point term. A top is a path's highest saddle, and its barrier counts from the lowest minimum found before it, inside the film. A lowest value is among the few bonds that DFT repeated, and a typical one is a mean over about three near the potential's median. Energies over the free gas include the strain of making room in a cell of fixed volume, which a surface would spare, and which can outweigh the bonds' own energies in a dense film or for a large molecule. At a metal, Y usually ends among several cations, of which M is only one and needn't be the nearest, so a film's different bonds can give much the same products. In a silicate X may have no second Si, so that the reaction there cuts no bridge between two Si. These reactions missed our thin check against measurements: the lowest energies of reaction were about 1.1 eV (530%) too low, the measured ones lay between our lowest and typical ones, and one of three orders was wrong. In small molecules all four functionals put such tops about 0.2 eV (15%) under CCSD(T)'s, so their agreement doesn't bound the error. A typical value is also unsure by about 0.2 eV (11 to 27%), from the choice of bonds. In films with a metal, a harder search moved values by up to 0.4 eV (about half their size), and a large molecule's typical ones by far more."], "members": [{"member": "Hf–O", "note": "Of the 6 bonds studied, the molecule splits at another bond first at 1. M and X stay bonded.", "r²SCAN+rVV10": 0.47, "r²SCAN": 0.47, "rev-vdW-DF2": 0.44, "PBE0-D3(BJ)": 0.48}, {"member": "Si–O", "note": "M and X stay bonded.", "r²SCAN+rVV10": 1.37, "r²SCAN": 1.36, "rev-vdW-DF2": 1.37, "PBE0-D3(BJ)": 1.34}], "agreement": {"margin": 0.1, "all methods": {"on_each_member's_sign": {"agree": 2, "disagree": 0}, "on_each_pair's_order": {"agree": 1, "disagree": 0}}, "r²SCAN against r²SCAN+rVV10": {"on_each_member's_sign": {"agree": 2, "disagree": 0}, "on_each_pair's_order": {"agree": 1, "disagree": 0}, "mean_difference": -0.005, "mean_absolute_difference_as_percent_of_the_mean_size": 0.5, "mean_absolute_difference_in_changes_between_members_as_percent_of_their_mean_size": 1.1}, "rev-vdW-DF2 against r²SCAN+rVV10": {"on_each_member's_sign": {"agree": 2, "disagree": 0}, "on_each_pair's_order": {"agree": 1, "disagree": 0}, "mean_difference": -0.015, "mean_absolute_difference_as_percent_of_the_mean_size": 1.6, "mean_absolute_difference_in_changes_between_members_as_percent_of_their_mean_size": 3.3}, "PBE0-D3(BJ) against r²SCAN+rVV10": {"on_each_member's_sign": {"agree": 2, "disagree": 0}, "on_each_pair's_order": {"agree": 1, "disagree": 0}, "mean_difference": -0.01, "mean_absolute_difference_as_percent_of_the_mean_size": 2.2, "mean_absolute_difference_in_changes_between_members_as_percent_of_their_mean_size": 4.4}}}, {"quantity": "the lowest energy of reaction, in eV", "methods_and_checks": ["Plane-wave PAW DFT in VASP 6.6.1, at Γ, in periodic amorphous cells with no surface, which a learned potential quenched or annealed and DFT relaxed. The learned potential PET-MAD searched the bonds, and r²SCAN+rVV10 repeated a few. The other methods are single points at its structures. A molecule H–Y splits across a bond M–X, to give M–Y and X–H. It reacts, with no second one to help it, and energies have no zero-point term. A top is a path's highest saddle, and its barrier counts from the lowest minimum found before it, inside the film. A lowest value is among the few bonds that DFT repeated, and a typical one is a mean over about three near the potential's median. Energies over the free gas include the strain of making room in a cell of fixed volume, which a surface would spare, and which can outweigh the bonds' own energies in a dense film or for a large molecule. At a metal, Y usually ends among several cations, of which M is only one and needn't be the nearest, so a film's different bonds can give much the same products. In a silicate X may have no second Si, so that the reaction there cuts no bridge between two Si. These reactions missed our thin check against measurements: the lowest energies of reaction were about 1.1 eV (530%) too low, the measured ones lay between our lowest and typical ones, and one of three orders was wrong. In small molecules all four functionals put such tops about 0.2 eV (15%) under CCSD(T)'s, so their agreement doesn't bound the error. A typical value is also unsure by about 0.2 eV (11 to 27%), from the choice of bonds. In films with a metal, a harder search moved values by up to 0.4 eV (about half their size), and a large molecule's typical ones by far more."], "members": [{"member": "Hf–O", "note": "M and X stay bonded.", "r²SCAN+rVV10": -1.78, "r²SCAN": -1.53, "rev-vdW-DF2": -1.53, "PBE0-D3(BJ)": -1.63}, {"member": "Si–O", "r²SCAN+rVV10": -1.01, "r²SCAN": -0.77, "rev-vdW-DF2": -0.8, "PBE0-D3(BJ)": -0.96}], "agreement": {"margin": 0.1, "all methods": {"on_each_member's_sign": {"agree": 2, "disagree": 0}, "on_each_pair's_order": {"agree": 1, "disagree": 0}}, "r²SCAN against r²SCAN+rVV10": {"on_each_member's_sign": {"agree": 2, "disagree": 0}, "on_each_pair's_order": {"agree": 1, "disagree": 0}, "mean_difference": 0.245, "mean_absolute_difference_as_percent_of_the_mean_size": 17.6, "mean_absolute_difference_in_changes_between_members_as_percent_of_their_mean_size": 1.3}, "rev-vdW-DF2 against r²SCAN+rVV10": {"on_each_member's_sign": {"agree": 2, "disagree": 0}, "on_each_pair's_order": {"agree": 1, "disagree": 0}, "mean_difference": 0.23, "mean_absolute_difference_as_percent_of_the_mean_size": 16.5, "mean_absolute_difference_in_changes_between_members_as_percent_of_their_mean_size": 5.2}, "PBE0-D3(BJ) against r²SCAN+rVV10": {"on_each_member's_sign": {"agree": 2, "disagree": 0}, "on_each_pair's_order": {"agree": 1, "disagree": 0}, "mean_difference": 0.1, "mean_absolute_difference_as_percent_of_the_mean_size": 7.2, "mean_absolute_difference_in_changes_between_members_as_percent_of_their_mean_size": 13.0}}}, {"quantity": "a typical top over the free gas, in eV", "methods_and_checks": ["Plane-wave PAW DFT in VASP 6.6.1, at Γ, in periodic amorphous cells with no surface, which a learned potential quenched or annealed and DFT relaxed. The learned potential PET-MAD searched the bonds, and r²SCAN+rVV10 repeated a few. The other methods are single points at its structures. A molecule H–Y splits across a bond M–X, to give M–Y and X–H. It reacts, with no second one to help it, and energies have no zero-point term. A top is a path's highest saddle, and its barrier counts from the lowest minimum found before it, inside the film. A lowest value is among the few bonds that DFT repeated, and a typical one is a mean over about three near the potential's median. Energies over the free gas include the strain of making room in a cell of fixed volume, which a surface would spare, and which can outweigh the bonds' own energies in a dense film or for a large molecule. At a metal, Y usually ends among several cations, of which M is only one and needn't be the nearest, so a film's different bonds can give much the same products. In a silicate X may have no second Si, so that the reaction there cuts no bridge between two Si. These reactions missed our thin check against measurements: the lowest energies of reaction were about 1.1 eV (530%) too low, the measured ones lay between our lowest and typical ones, and one of three orders was wrong. In small molecules all four functionals put such tops about 0.2 eV (15%) under CCSD(T)'s, so their agreement doesn't bound the error. A typical value is also unsure by about 0.2 eV (11 to 27%), from the choice of bonds. In films with a metal, a harder search moved values by up to 0.4 eV (about half their size), and a large molecule's typical ones by far more."], "members": [{"member": "Hf–O", "note": "It's over 3 bonds. The potential found a path of this reaction's own at only 15 of 24 random bonds. M and X stay bonded at 3 of them.", "r²SCAN+rVV10": 0.27, "r²SCAN": 0.52, "rev-vdW-DF2": 0.44, "PBE0-D3(BJ)": 0.43}, {"member": "Si–O", "note": "It's over 3 bonds. M and X stay bonded at 1 of them.", "r²SCAN+rVV10": 1.31, "r²SCAN": 1.55, "rev-vdW-DF2": 1.35, "PBE0-D3(BJ)": 1.45}], "agreement": {"margin": 0.1, "all methods": {"on_each_member's_sign": {"agree": 2, "disagree": 0}, "on_each_pair's_order": {"agree": 1, "disagree": 0}}, "r²SCAN against r²SCAN+rVV10": {"on_each_member's_sign": {"agree": 2, "disagree": 0}, "on_each_pair's_order": {"agree": 1, "disagree": 0}, "mean_difference": 0.245, "mean_absolute_difference_as_percent_of_the_mean_size": 31.0, "mean_absolute_difference_in_changes_between_members_as_percent_of_their_mean_size": 1.0}, "rev-vdW-DF2 against r²SCAN+rVV10": {"on_each_member's_sign": {"agree": 2, "disagree": 0}, "on_each_pair's_order": {"agree": 1, "disagree": 0}, "mean_difference": 0.105, "mean_absolute_difference_as_percent_of_the_mean_size": 13.3, "mean_absolute_difference_in_changes_between_members_as_percent_of_their_mean_size": 12.5}, "PBE0-D3(BJ) against r²SCAN+rVV10": {"on_each_member's_sign": {"agree": 2, "disagree": 0}, "on_each_pair's_order": {"agree": 1, "disagree": 0}, "mean_difference": 0.15, "mean_absolute_difference_as_percent_of_the_mean_size": 19.0, "mean_absolute_difference_in_changes_between_members_as_percent_of_their_mean_size": 1.9}}}, {"quantity": "a typical energy of reaction, in eV", "methods_and_checks": ["Plane-wave PAW DFT in VASP 6.6.1, at Γ, in periodic amorphous cells with no surface, which a learned potential quenched or annealed and DFT relaxed. The learned potential PET-MAD searched the bonds, and r²SCAN+rVV10 repeated a few. The other methods are single points at its structures. A molecule H–Y splits across a bond M–X, to give M–Y and X–H. It reacts, with no second one to help it, and energies have no zero-point term. A top is a path's highest saddle, and its barrier counts from the lowest minimum found before it, inside the film. A lowest value is among the few bonds that DFT repeated, and a typical one is a mean over about three near the potential's median. Energies over the free gas include the strain of making room in a cell of fixed volume, which a surface would spare, and which can outweigh the bonds' own energies in a dense film or for a large molecule. At a metal, Y usually ends among several cations, of which M is only one and needn't be the nearest, so a film's different bonds can give much the same products. In a silicate X may have no second Si, so that the reaction there cuts no bridge between two Si. These reactions missed our thin check against measurements: the lowest energies of reaction were about 1.1 eV (530%) too low, the measured ones lay between our lowest and typical ones, and one of three orders was wrong. In small molecules all four functionals put such tops about 0.2 eV (15%) under CCSD(T)'s, so their agreement doesn't bound the error. A typical value is also unsure by about 0.2 eV (11 to 27%), from the choice of bonds. In films with a metal, a harder search moved values by up to 0.4 eV (about half their size), and a large molecule's typical ones by far more."], "members": [{"member": "Hf–O", "note": "It's over 3 bonds. The potential found a path of this reaction's own at only 15 of 24 random bonds. M and X stay bonded at 3 of them.", "r²SCAN+rVV10": -0.2, "r²SCAN": 0.04, "rev-vdW-DF2": 0.0, "PBE0-D3(BJ)": -0.06}, {"member": "Si–O", "note": "It's over 3 bonds. M and X stay bonded at 1 of them.", "r²SCAN+rVV10": 0.12, "r²SCAN": 0.37, "rev-vdW-DF2": 0.26, "PBE0-D3(BJ)": 0.22}], "agreement": {"margin": 0.1, "all methods": {"on_each_member's_sign": {"agree": 1, "disagree": 0, "too_close_to_tell": 1}, "on_each_pair's_order": {"agree": 1, "disagree": 0}}, "r²SCAN against r²SCAN+rVV10": {"on_each_member's_sign": {"agree": 1, "disagree": 0, "too_close_to_tell": 1}, "on_each_pair's_order": {"agree": 1, "disagree": 0}, "mean_difference": 0.245, "mean_absolute_difference_as_percent_of_the_mean_size": 153.1, "mean_absolute_difference_in_changes_between_members_as_percent_of_their_mean_size": 3.1}, "rev-vdW-DF2 against r²SCAN+rVV10": {"on_each_member's_sign": {"agree": 1, "disagree": 0, "too_close_to_tell": 1}, "on_each_pair's_order": {"agree": 1, "disagree": 0}, "mean_difference": 0.17, "mean_absolute_difference_as_percent_of_the_mean_size": 106.2, "mean_absolute_difference_in_changes_between_members_as_percent_of_their_mean_size": 18.8}, "PBE0-D3(BJ) against r²SCAN+rVV10": {"on_each_member's_sign": {"agree": 1, "disagree": 0, "too_close_to_tell": 1}, "on_each_pair's_order": {"agree": 1, "disagree": 0}, "mean_difference": 0.12, "mean_absolute_difference_as_percent_of_the_mean_size": 75.0, "mean_absolute_difference_in_changes_between_members_as_percent_of_their_mean_size": 12.5}}}]}